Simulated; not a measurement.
{"formula": "CaBi2SnO6", "space_group": "R3", "property": "electric field gradients and quadrupole couplings", "method": {"name": "r²SCAN", "program": "dft", "known_error": "In our tests on 74 crystals, 83 quadrupole couplings of various elements lay typically 10% from the measured ones, and within 25% four times in five, though small ones can be far off."}, "notes": ["The gradients are for atoms at rest. Vzz is the tensor's principal value of largest size. A coupling is the size of eQVzz/h, for the isotope's tabulated quadrupole moment Q (Stone, IAEA, INDC(NDS)-0833, 2021, and for Bi arXiv:2503.19488). A site's number counts its element's sites in the structure's order. The gradients are calculated with harder PAW data than usual, which can change the gradients at elements other than Bi by about a tenth.", "Spin–orbit coupling is left out, which can move the gradients at and beside Bi and Sn. In our tests it moved some heavy elements' by next to nothing, and Bi's in Bi₂Se₃ by over half.", "The remaining notes are on the crystal's structure and ground state.", "With spin–orbit coupling a gap in r²SCAN is usually too narrow, so it needn't be nearer the real one than the gap without."], "caution": "Some of these results are doubtful; see the notes after them.", "values": {"sites": {"Ca": {"Vzz_1e21_V_per_m2": 2.34, "asymmetry": 0.0, "isotope": "43Ca", "quadrupole_coupling_size_MHz": 2.31, "highest_NQR_line_MHz": 0.495}, "Bi1": {"Vzz_1e21_V_per_m2": -17.7, "asymmetry": 0.0, "Vzz_axis": "along c", "isotope": "209Bi", "quadrupole_coupling_size_MHz": 181, "highest_NQR_line_MHz": 30.2}, "Bi2": {"Vzz_1e21_V_per_m2": -43.8, "asymmetry": 0.0, "Vzz_axis": "along c", "isotope": "209Bi", "quadrupole_coupling_size_MHz": 447, "highest_NQR_line_MHz": 74.5}, "Sn": {"Vzz_1e21_V_per_m2": 3.48, "asymmetry": 0.0}, "O1": {"Vzz_1e21_V_per_m2": -5.78, "asymmetry": 0.93, "isotope": "17O", "quadrupole_coupling_size_MHz": 3.58, "highest_NQR_line_MHz": 0.956}, "O2": {"Vzz_1e21_V_per_m2": -5.11, "asymmetry": 0.86, "isotope": "17O", "quadrupole_coupling_size_MHz": 3.16, "highest_NQR_line_MHz": 0.856}}}, "structure": {"cell": {"a": 5.89, "c": 14.804}, "sites": [["Ca", "3a", 0, 0, 0], ["Bi", "3a", 0, 0, 0.2175], ["Bi", "3a", 0, 0, 0.717], ["Sn", "3a", 0, 0, 0.5082], ["O", "9b", 0.0111, 0.4187, 0.7793], ["O", "9b", 0.033, 0.7551, 0.6069]], "relaxed_in": "r²SCAN", "starting_structure": "a calculated one from the Alexandria database"}, "ground_state": {"method": "r²SCAN", "program": "dft", "energy_above_hull_meV_per_atom": 39, "magnetic_order": "none"}, "notes_on_the_results": {"notes": ["By Löwdin's projections, Bi1's p orbital along the axis of Vzz holds 0.58 electrons, and the two across it 0.52 each on average; Bi2's p orbital along the axis of Vzz holds 0.62 electrons, and the two across it 0.52 each on average. These counts move charge from anions to cations, so they compare only between sites with like neighbours, and to about 0.03 electron. In our tests an imbalance of under 0.2 electron followed the gradient poorly.", "Where the asymmetry is near 1, Vzz's sign and axis say little.", "The remaining notes are on the crystal's structure and ground state.", "Without spin–orbit coupling, a wide gap in r²SCAN of an oxide of Bi is typically within about 10% of the measured edge of absorption."]}, "run_times": {"this_property": ["r²SCAN single point with electric field gradients (10 atoms, 320 k-points, 800 eV cutoff): 37 s on 4 vCPUs (AMD EPYC).", "r²SCAN single point (10 atoms, 320 k-points): 21 s on 4 vCPUs (AMD EPYC).", "Together these used 3.9 vCPU-minutes."]}}